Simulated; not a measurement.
{"formula": "Ca8AuSn2", "space_group": "C2/m", "property": "Mössbauer parameters", "of": {"nucleus": "119Sn"}, "method": {"name": "r²SCAN", "program": "dft", "known_error": "In our tests its isomer shifts missed 27 measured ones by 0.12 mm/s on average, and its splittings were typically a quarter off, and too large for tin(II)."}, "notes": ["The parameters are for atoms at rest. Velocities are for the γ ray of 23.87 keV. The splitting has the sign of eQVzz, for the excited level's tabulated quadrupole moment Q of −132 mb (Stone, IAEA, INDC(NDS)-0833, 2021).", "The hyperfine field rests on the calculated magnetic order, leaves out its orbital and dipolar parts, and isn't given as a value. At Sb in Pd₂MnSb it was 15% too large (Phys. Rev. C 13, OSTI 7362589).", "The isomer shift is against CaSnO₃ or SnO₂, from the density at the nucleus by a straight line that is fitted to the measured shifts of 27 sites. How well it ranks similar crystals hasn't been tested.", "Spin–orbit coupling is left out, which can move the gradients at and beside Au and Sn. In our tests it moved some heavy elements' by next to nothing, and Bi's in Bi₂Se₃ by over half.", "The gradients are those of the magnetic state, whose order, uneven filling of the orbitals or slight distortion can give a site a gradient or an asymmetry that the structure's symmetry forbids."], "caution": "The crystal's structure or ground state is in some doubt; see the notes after the results.", "values": {"sites": {"Sn": {"isomer_shift_mm_per_s": 1.84, "quadrupole_splitting_mm_per_s": -0.52, "Vzz_1e21_V_per_m2": 5.75, "asymmetry": 0.79, "Vzz_axis": "towards a neighbouring Ca", "contact_hyperfine_field_T": null}}}, "structure": {"cell": {"a": 19.297, "b": 5.281, "c": 7.252, "beta": 107.41}, "sites": [["Ca", "4i", 0.0933, 0, 0.4283], ["Ca", "4i", 0.1529, 0, 0.9534], ["Ca", "4i", 0.2904, 0, 0.7038], ["Ca", "4i", 0.474, 0, 0.2044], ["Au", "2a", 0, 0, 0], ["Sn", "4i", 0.3144, 0, 0.2875]], "relaxed_in": "r²SCAN", "starting_structure": "a calculated one from the Alexandria database"}, "ground_state": {"method": "r²SCAN", "program": "dft", "energy_above_hull_meV_per_atom": 50, "magnetic_order": "ferromagnetic", "kind_of_order_is_decided_in_this_method": false}, "notes_on_the_results": {"notes": ["At Sn the calculation gives a contact hyperfine field of +9.1 T, counted as positive along the crystal's net spin moment.", "By Löwdin's projections, Sn's valence shell holds 1.47 s and 3.70 p electrons, of which the p orbital along the axis of Vzz holds 1.20 electrons, and the two across it 1.25 each on average. These counts move charge from anions to cations, so they compare only between sites with like neighbours, and to about 0.03 electron. In our tests an imbalance of under 0.2 electron followed the gradient poorly. In a few test crystals an s electron was worth about +3.6 mm/s of shift, and a p electron −0.4.", "The remaining notes are on the crystal's structure and ground state.", "The magnetic order is undecided, since the lowest states are too close to rank with confidence. DFT often gives a metal weak moments that the real one lacks, so this one's may not be real."]}, "run_times": {"this_property": ["r²SCAN single point with electric field gradients, 2 runs (11 atoms, spin-polarised): 1.8 min (240 k-points) and 3.1 min (576 k-points) on 16 vCPUs (AMD EPYC).", "r²SCAN single point (11 atoms, 240 k-points, spin-polarised): 1.8 min on 16 vCPUs (AMD EPYC).", "Together these used 1.8 vCPU-hours."]}}